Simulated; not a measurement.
{"series": "Ions by the loss of OH2 from M(OH2), in the gas", "what_changes": "the central atom, M", "about": "These values are gathered from the members' own records, and the series may have further members that aren't given here. A pair of members is compared in the methods that have both. The methods disagree on it if two put it in opposite orders, each by more than any stated margin, and it's otherwise too close to tell if one is within that margin. Signs are counted likewise. A percentage is null where the mean size is within the margin. Agreement between methods doesn't show that they're right.", "quantities": [{"quantity": "the threshold at 0 K of dissociative ionisation, in eV", "methods_and_checks": ["A threshold is the least energy that an electron has to bring for the parts at rest, with no barrier or resonance calculated, and a negative one means that the step gives out energy. Single points in PySCF, in a triple-zeta basis with diffuse functions (quadruple zeta for CCSD(T)), on ωB97X-D3(BJ) structures, with a shared spin–orbit shift and, unless the value is vertical, zero-point energy. A member may never have been made. Each ion has the lowest form that any start reached. Other isomers weren't searched for, and may lie lower. The check that follows covers only the members that are marked as within it. On 16 measured thresholds of dissociative ionisation (of halomethanes, three hydrides and three carbonyls), ωB97M-V is off by a mean of 0.25 eV (2.1%), which passes the limit of 3% that was set beforehand, as do its trends."], "members": [{"member": "e⁻ + B(OH2) → B⁺ + H2O + 2 e⁻", "ωB97M-V": 8.48, "PBE0-D3(BJ)": 9.0, "r²SCAN-D4": 9.14, "B2GP-PLYP-D3(BJ)": 8.63, "CCSD(T)": 8.36}, {"member": "e⁻ + Al(OH2) → Al⁺ + H2O + 2 e⁻", "note": "Al(OH2) keeps 1 imaginary mode, of up to 121i cm⁻¹, which pushing the atoms that way didn't remove.", "ωB97M-V": 5.97, "PBE0-D3(BJ)": 6.46, "r²SCAN-D4": 6.52, "B2GP-PLYP-D3(BJ)": 6.18, "CCSD(T)": 6.28}, {"member": "e⁻ + Ga(OH2) → Ga⁺ + H2O + 2 e⁻", "ωB97M-V": 6.09, "PBE0-D3(BJ)": 6.25, "r²SCAN-D4": 6.4, "B2GP-PLYP-D3(BJ)": 6.14, "CCSD(T)": 6.13}, {"member": "e⁻ + In(OH2) → In⁺ + H2O + 2 e⁻", "ωB97M-V": 5.88, "PBE0-D3(BJ)": 5.96, "r²SCAN-D4": 6.07, "B2GP-PLYP-D3(BJ)": 5.86, "CCSD(T)": 5.86}], "agreement": {"margin": 0.05, "all methods": {"on_each_member's_sign": {"agree": 4, "disagree": 0}, "on_each_pair's_order": {"agree": 5, "disagree": 1}}, "PBE0-D3(BJ) against ωB97M-V": {"on_each_member's_sign": {"agree": 4, "disagree": 0}, "on_each_pair's_order": {"agree": 5, "disagree": 1}, "mean_difference": 0.312, "mean_absolute_difference_as_percent_of_the_mean_size": 4.7, "mean_absolute_difference_in_changes_between_members_as_percent_of_their_mean_size": 20.8}, "r²SCAN-D4 against ωB97M-V": {"on_each_member's_sign": {"agree": 4, "disagree": 0}, "on_each_pair's_order": {"agree": 5, "disagree": 1}, "mean_difference": 0.428, "mean_absolute_difference_as_percent_of_the_mean_size": 6.5, "mean_absolute_difference_in_changes_between_members_as_percent_of_their_mean_size": 20.8}, "B2GP-PLYP-D3(BJ) against ωB97M-V": {"on_each_member's_sign": {"agree": 4, "disagree": 0}, "on_each_pair's_order": {"agree": 5, "disagree": 0, "too_close_to_tell": 1}, "mean_difference": 0.0975, "mean_absolute_difference_as_percent_of_the_mean_size": 1.6, "mean_absolute_difference_in_changes_between_members_as_percent_of_their_mean_size": 10.0}, "CCSD(T) against ωB97M-V": {"on_each_member's_sign": {"agree": 4, "disagree": 0}, "on_each_pair's_order": {"agree": 5, "disagree": 1}, "mean_difference": 0.0525, "mean_absolute_difference_as_percent_of_the_mean_size": 1.9, "mean_absolute_difference_in_changes_between_members_as_percent_of_their_mean_size": 17.0}}}, {"quantity": "the threshold at 0 K of dissociative attachment, with the electron on what remains, in eV", "methods_and_checks": ["A threshold is the least energy that an electron has to bring for the parts at rest, with no barrier or resonance calculated, and a negative one means that the step gives out energy. Single points in PySCF, in a triple-zeta basis with diffuse functions (quadruple zeta for CCSD(T)), on ωB97X-D3(BJ) structures, with a shared spin–orbit shift and, unless the value is vertical, zero-point energy. A member may never have been made. Each ion has the lowest form that any start reached. Other isomers weren't searched for, and may lie lower. Thresholds of attachment aren't checked against measurements."], "members": [{"member": "e⁻ + B(OH2) → B⁻ + H2O", "ωB97M-V": -0.09, "PBE0-D3(BJ)": -0.11, "r²SCAN-D4": -0.2, "B2GP-PLYP-D3(BJ)": -0.05, "CCSD(T)": -0.12}, {"member": "e⁻ + Al(OH2) → Al⁻ + H2O", "note": "Al(OH2) keeps 1 imaginary mode, of up to 121i cm⁻¹, which pushing the atoms that way didn't remove.", "ωB97M-V": -0.01, "PBE0-D3(BJ)": -0.13, "r²SCAN-D4": -0.22, "B2GP-PLYP-D3(BJ)": 0.0, "CCSD(T)": -0.12}, {"member": "e⁻ + Ga(OH2) → Ga⁻ + H2O", "note": "One determinant may give only part of the spin–orbit lowering of the free Ga⁻, so thresholds that produce it may be too high.", "ωB97M-V": 0.0, "PBE0-D3(BJ)": -0.12, "r²SCAN-D4": -0.18, "B2GP-PLYP-D3(BJ)": 0.02, "CCSD(T)": -0.1}, {"member": "e⁻ + In(OH2) → In⁻ + H2O", "note": "One determinant may give only part of the spin–orbit lowering of the free In⁻, so thresholds that produce it may be too high.", "ωB97M-V": -0.12, "PBE0-D3(BJ)": -0.24, "r²SCAN-D4": -0.29, "B2GP-PLYP-D3(BJ)": -0.1, "CCSD(T)": -0.2}], "agreement": {"margin": 0.05, "all methods": {"on_each_member's_sign": {"agree": 1, "disagree": 0, "too_close_to_tell": 3}, "on_each_pair's_order": {"agree": 2, "disagree": 0, "too_close_to_tell": 4}}, "PBE0-D3(BJ) against ωB97M-V": {"on_each_member's_sign": {"agree": 2, "disagree": 0, "too_close_to_tell": 2}, "on_each_pair's_order": {"agree": 2, "disagree": 0, "too_close_to_tell": 4}, "mean_difference": -0.095, "mean_absolute_difference_as_percent_of_the_mean_size": 172.7, "mean_absolute_difference_in_changes_between_members_as_percent_of_their_mean_size": 68.2}, "r²SCAN-D4 against ωB97M-V": {"on_each_member's_sign": {"agree": 2, "disagree": 0, "too_close_to_tell": 2}, "on_each_pair's_order": {"agree": 2, "disagree": 0, "too_close_to_tell": 4}, "mean_difference": -0.167, "mean_absolute_difference_as_percent_of_the_mean_size": 304.5, "mean_absolute_difference_in_changes_between_members_as_percent_of_their_mean_size": 70.5}, "B2GP-PLYP-D3(BJ) against ωB97M-V": {"on_each_member's_sign": {"agree": 1, "disagree": 0, "too_close_to_tell": 3}, "on_each_pair's_order": {"agree": 3, "disagree": 0, "too_close_to_tell": 3}, "mean_difference": 0.0225, "mean_absolute_difference_as_percent_of_the_mean_size": 40.9, "mean_absolute_difference_in_changes_between_members_as_percent_of_their_mean_size": 20.5}, "CCSD(T) against ωB97M-V": {"on_each_member's_sign": {"agree": 2, "disagree": 0, "too_close_to_tell": 2}, "on_each_pair's_order": {"agree": 2, "disagree": 0, "too_close_to_tell": 4}, "mean_difference": -0.08, "mean_absolute_difference_as_percent_of_the_mean_size": 145.5, "mean_absolute_difference_in_changes_between_members_as_percent_of_their_mean_size": 59.1}}}]}